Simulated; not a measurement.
{"formula": "ZrGeTe3Se", "space_group": "Cmc2_1", "property": "Bader charges", "method": {"name": "r²SCAN+rVV10, with Bader's analysis of the density", "program": "our DFT code", "known_error": "In our tests on over 100 crystals, our DFT code's and VASP's mean charges of an element differed by 0.01 e in the median, and by about 0.3 e at most, in perchlorates, where our DFT code's match a calculation with all the electrons."}, "notes": ["Sites are numbered by element in the order of the structure's list, and are given only where an element's atoms differ by 0.05 e or more.", "A Bader charge is not an oxidation state: in a salt it's usually smaller, and in an alloy it also counts how the atoms share the space.", "Our own script averages the atoms' charges, and gives any maximum of the density on a bond between two like atoms of a non-metal or metalloid to those atoms.", "The values leave out spin–orbit coupling.", "The remaining notes are on the crystal's structure and ground state.", "Without spin–orbit coupling, a narrow gap in r²SCAN+rVV10 of a compound of Sb, Te, Hg or Tl can be too wide as well as too narrow.", "With spin–orbit coupling a gap in r²SCAN+rVV10 is usually too narrow, so it needn't be nearer the real one than the gap without."], "values": {"mean_charges_e": {"Zr": 1.74, "Ge": 0.23, "Te": -0.43, "Se": -0.66}, "charges_of_unlike_sites_e": {"Te1": -0.42, "Te2": -0.67, "Te3": -0.21}, "mean_basin_volumes_Å3": {"Zr": 14.5, "Ge": 19.9, "Te": 36.0, "Se": 30.4}}, "structure": {"cell": {"a": 3.943, "b": 15.867, "c": 11.04}, "sites": [["Zr", "4a", 0, 0.1515, 0], ["Ge", "4a", 0, 0.2718, 0.1914], ["Te", "4a", 0, 0.1178, 0.7259], ["Te", "4a", 0, 0.2189, 0.4214], ["Te", "4a", 0, 0.4861, 0.4706], ["Se", "4a", 0, 0.3985, 0.6643]], "relaxed_in": "r²SCAN+rVV10", "starting_structure": "a calculated one from the Open Quantum Materials Database"}, "ground_state": {"method": "r²SCAN+rVV10", "program": "our DFT code", "energy_above_hull_meV_per_atom": 47, "magnetic_order": "none"}, "run_times": {"this_property": ["Our DFT code, r²SCAN+rVV10 single point with Bader charges (12 atoms, 120 k-points): 65 s on 4 vCPUs (AMD EPYC)."]}}